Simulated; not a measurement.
{"formula": "NaTlSe", "space_group": "Pnma", "property": "refractive index and optical absorption", "method": {"name": "r²SCAN+rVV10 by independent particles, moved to HSE06's gap, without excitons, local fields, phonons or spin–orbit coupling", "program": "dft", "known_error": "In our tests on 54 crystals with direct gaps over 1.2 eV, it missed the refractive index measured below the gap by 3% on average, while Abbe numbers were about a quarter too high, and absorption near the edge was often only half the measured."}, "notes": ["If p, d or f levels of Tl form a band edge, spin–orbit coupling mixes them, which can brighten a weak or forbidden transition, though not one that parity forbids, and can shrink the spread between polarisations.", "The onsets share the error of HSE06's gap. In our tests on 56 compounds of Tl, Pb or Bi, HSE06 without spin–orbit coupling missed the measured gap by 0.5 eV on average, and was usually too wide.", "Coordinates of k are in the reciprocal axes of the conventional cell.", "The remaining notes are on the crystal's structure and ground state.", "The gap in r²SCAN+rVV10 is typically 20 to 30% too narrow, by our tests.", "With spin–orbit coupling a gap in r²SCAN+rVV10 is usually too narrow, so it needn't be nearer the real one than the gap without."], "caution": "Some of these results are doubtful; see the notes after them.", "structure": {"cell": {"a": 9.653, "b": 4.617, "c": 7.495}, "sites": [["Na", "4c", 0.1205, 0.25, 0.1004], ["Tl", "4c", 0.0786, 0.25, 0.6359], ["Se", "4c", 0.3176, 0.25, 0.3805]], "relaxed_in": "r²SCAN+rVV10", "starting_structure": "a calculated one from the Alexandria database"}, "values": {"refractive_index_at_long_wavelengths": 2.8, "electronic_permittivity": 7.86, "refractive_index_at_589_nm": 3.52, "refractive_index_at_589_nm_by_polarisation": {"along a": 3.38, "along b": 3.5, "along c": 3.68}, "birefringence_at_long_wavelengths": 0.216, "birefringence_at_589_nm": 0.299, "abbe_number": null, "onset_of_direct_absorption_at_1_per_μm_eV": 1.95, "onset_above_band_gap_eV": 0.32, "onset_of_direct_absorption_at_10_per_μm_eV": 2.31, "direct_absorption_at_589_nm_per_μm": 4.2, "efficiency_of_an_ideal_solar_cell_0.5_μm_thick_by_direct_absorption_percent": 19.5}, "ground_state": {"method": "r²SCAN+rVV10", "program": "dft", "energy_above_hull_meV_per_atom": 8, "magnetic_order": "none"}, "notes_on_the_results": {"notes": ["Every transition is moved up by 0.19 eV, which makes the least direct gap 1.74 eV, as in HSE06. The band gap in HSE06 is 1.63 eV, and without phonons nothing is absorbed between the two.", "The transition across r²SCAN+rVV10's least direct gap, at a point near k = (0, 0.21, 0), is forbidden or nearly so: its Kane energy 2|p|²/m is under 0.01 eV. The first transition at that point whose mean Kane energy is 1 eV or more lies 0.52 eV higher.", "Some polarisation reaches 1 per μm at 1.94 eV, and at 2.05 eV all of them do, a spread of 0.10 eV. By axis, it is first reached at 1.94 eV along a, 2.05 eV along b and 1.94 eV along c.", "Up to 9 eV, the mean ε₂, smoothed by 0.1 eV, has peaks of 14 at 3.8 eV and 3.9 at 7.8 eV.", "Light of 589 nm lies above the direct gap, so the index there is the real part of a complex one, which we haven't tested and which can change fast with the wavelength. The mean index rises by 0.4517 from 656 to 486 nm, for an Abbe number of 5.6, which doesn't count, since the crystal absorbs at or near those wavelengths.", "Sunlight (AM1.5G) offers 24.5 mA/cm² above the band gap of 1.63 eV, of which a film 500 nm thick on a mirror, with no reflection at its front, absorbs 16.0 by direct transitions. With only the radiative loss of a perfect absorber with that gap, a film's efficiency would be 19.5%.", "Spin–orbit coupling, which is left out, narrows the least direct gap by 0.13 eV, and may move the onsets by as much."]}, "run_times": {"this_property": ["HSE06 single point with band energies (12 atoms, 54 k-points, bands at 7 k-points): 35 s on 16 vCPUs (Intel Xeon).", "r²SCAN+rVV10 single point with independent-particle optics (12 atoms, 48 k-points, 12-point k-mesh for the optics, 136 bands, k·p interpolation between the k-points): 97 s on 4 vCPUs (Intel Xeon).", "r²SCAN+rVV10 single point with independent-particle optics (12 atoms, 48 k-points, 1 k-point for the optics, 23 empty bands): 35 s on 4 vCPUs (Intel Xeon).", "Together these used 18 vCPU-minutes."]}}